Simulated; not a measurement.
{"formula": "NiTi3V2(PO4)6", "space_group": "R3", "property": "surface energy and band edges", "of": {"face": "(0 1 -1 2)", "terminations": ["half a plane of V, with 2 O at 0.18 Å beneath it as cut", "half a plane of V, with O at 0.13 Å beneath it as cut"]}, "method": {"name": "r²SCAN+U (U = 2.4 eV on Ni, 1.4 eV on Ti and 1 eV on V) on a slab, with HSE06 for the band edges that are marked so", "program": "dft"}, "notes": ["The cut leaves half of one plane on each side, and a face that ends in a whole plane can have very different values.", "The cut breaks 8.3 V–O (2.15 to 2.20 Å), 4.1 Ti–O (2.01 to 2.06 Å) and 1.4 Ni–O (2.09 Å) bonds per nm², for the two new faces together.", "The slab's two sides differ, so its energy and stress are their means, and any pair of numbers is in the order of the terminations.", "With a U, the d or f electrons at a face may have several states, and no other was sought.", "The slab is bare and stoichiometric. A learned potential (PET-OMat) chose its cut and starting positions, from which r²SCAN+U relaxed it, with its middle held.", "The remaining notes are on the crystal's structure and ground state.", "In our tests on oxides, the gap in r²SCAN with a U missed measured ones by 0.5 eV on average, and was about as often too wide as too narrow.", "r²SCAN+U can choose the wrong magnetic order, or give one to a crystal that really has none."], "caution": "Some of these results are doubtful; see the notes after them.", "structure": {"cell": {"a": 8.565, "c": 20.625}, "sites": [["Ni", "3a", 0, 0, -0.0009], ["Ti", "3a", 0, 0, 0.2132], ["Ti", "3a", 0, 0, 0.5037], ["Ti", "3a", 0, 0, 0.7162], ["V", "3a", 0, 0, 0.36], ["V", "3a", 0, 0, 0.8589], ["P", "9b", 0.0405, 0.3741, 0.7728], ["P", "9b", 0.0399, 0.6681, 0.2755], ["O", "9b", 0.0018, 0.8097, 0.6698], ["O", "9b", 0.0044, 0.1906, 0.1674], ["O", "9b", 0.0036, 0.2043, 0.0449], ["O", "9b", 0.0184, 0.8365, 0.2824], ["O", "9b", 0.0224, 0.1851, 0.7823], ["O", "9b", 0.159, 0.6908, 0.2166], ["O", "9b", 0.1635, 0.4888, 0.1049], ["O", "9b", 0.1664, 0.6924, 0.5976]], "relaxed_in": "r²SCAN+U (U = 2.4 eV on Ni, 1.4 eV on Ti and 1 eV on V)", "starting_structure": "a calculated one from the Alexandria database", "slab": {"atoms": 108, "thickness_A": 18.1, "surface_cell": {"a": 8.47, "b": 8.56, "gamma": 90.0}}}, "values": {"mean_surface_energy_J_per_m2": null, "ionisation_energy_eV": null, "electron_affinity_eV": null}, "ground_state": {"method": "r²SCAN+U", "program": "dft", "energy_above_hull_meV_per_atom": 28, "magnetic_order": "ferromagnetic", "kind_of_order_is_decided_in_this_method": false}, "notes_on_the_results": {"notes": ["The slab, or the cell that it's set against, may not have kept the crystal's state of spins and orbitals, since the slab has under a quarter of that cell's gap. So its figures are unreliable, and none is given as a value.", "The remaining notes are on the crystal's structure and ground state.", "The lowest calculated mixture of competing phases rests on the fitted energy of Ni, with which that metal's compounds are usually off by 0.1 eV for each of its atoms, and seldom by over 0.3. Alloys and other metal-rich compounds of Ni are left out in r²SCAN+U, and one of them might lower the mixture.", "The magnetic order is undecided, since the lowest states are too close to rank with confidence."], "on_the_method": {"known_error": "None applies, since it gives no value."}}, "run_times": {"this_property": ["The learned potential PET-OMat, first guess at the structure, which DFT may not use (36 atoms): 11 s on 4 vCPUs (Intel Xeon).", "The learned potential PET-OMat, screening and relaxations of candidate slabs, 5 runs: from 12 s (at most 96 atoms) to 14 min (at most 200 atoms, 12 faces) on 16 vCPUs, summing to 30 min.", "r²SCAN+U single point, 4 runs (spin-polarised, cell with vacuum): from 19 min to 67 min (both of those: 180 atoms, 35 k-points) on 32 vCPUs, summing to 2.5 h.", "r²SCAN+U single point, 17 runs (spin-polarised): from 60 s (36 atoms, 96 k-points) to 66 min (108 atoms, 49 k-points, cell with vacuum) on 16 vCPUs, summing to 3.1 h.", "r²SCAN+U relaxation in a fixed cell, 7 runs (spin-polarised, cell with vacuum): from 3.5 min (72 atoms, 9 k-points, 7 steps) to 21 min (216 atoms, 4 k-points, 9 steps) on 16 vCPUs, summing to 83 min.", "r²SCAN+U relaxation in a fixed cell (180 atoms, 15 k-points, spin-polarised, cell with vacuum, 9 steps): 17 min on 32 vCPUs (AMD EPYC).", "r²SCAN+U single point with band energies (180 atoms, 35 k-points, bands at 17 k-points, spin-polarised, cell with vacuum): 23 min on 32 vCPUs (AMD EPYC).", "r²SCAN+U single point with band energies (36 atoms, 16 k-points, bands at 1 k-point, spin-polarised): 40 s on 4 vCPUs (Intel Xeon).", "r²SCAN+U single point with band energies, 3 runs (spin-polarised): from 61 s (36 atoms, 50 k-points, bands at 1 k-point) to 24 min (108 atoms, 49 k-points, bands at 20 k-points, cell with vacuum) on 16 vCPUs, summing to 49 min.", "HSE06 single point with band energies (36 atoms, 16 k-points, bands at 1 k-point, spin-polarised): 2.5 min on 16 vCPUs (Intel Xeon).", "HSE06 single point, 2 runs (spin-polarised, cell with vacuum): 15 min (108 atoms, 6 k-points) and 20 min (144 atoms, 4 k-points) on 32 vCPUs (Intel Xeon).", "HSE06 single point (72 atoms, 9 k-points, spin-polarised, cell with vacuum): 9.7 min on 16 vCPUs (AMD EPYC).", "Together these used 216 vCPU-hours.", "These runs were for 3 cuts of its faces together."]}}